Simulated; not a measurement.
{"formula": "HgGaAlTe2Se2", "space_group": "C2", "property": "spin–orbit splittings at the band edges", "method": {"name": "r²SCAN with spin–orbit coupling", "program": "dft", "known_error": "In our tests on 11 semiconductors with no atom heavier than tellurium, r²SCAN's split-off energies were typically 5% under the measured ones (in Carrier and Wei, arXiv:cond-mat/0403409), while its gaps are usually too narrow, and its spin splittings have had only one test against measurement (Sakano et al., arXiv:1205.3005)."}, "notes": ["The bands, and so the gap, were made self-consistent with spin–orbit coupling, with no atom moved.", "Coordinates of k are in the reciprocal axes of the conventional cell.", "The remaining notes are on the crystal's structure and ground state.", "Without spin–orbit coupling, a narrow gap in r²SCAN+rVV10 of a compound of Sb, Te, Hg or Tl can be too wide as well as too narrow.", "With spin–orbit coupling a gap in r²SCAN+rVV10 is usually too narrow, so it needn't be nearer the real one than the gap without."], "caution": "Some of these results are doubtful; see the notes after them.", "structure": {"cell": {"a": 8.352, "b": 11.125, "c": 5.971, "beta": 133.38}, "sites": [["Hg", "2a", 0, 0, 0], ["Ga", "2a", 0, 0.49, 0], ["Al", "2b", 0, 0.2589, 0.5], ["Te", "4c", 0.2144, 0.6387, 0.4669], ["Se", "4c", 0.2279, 0.3587, 0.9913]], "relaxed_in": "r²SCAN+rVV10", "starting_structure": "a calculated one from the Open Quantum Materials Database"}, "values": {"r²SCAN_gap_without_the_coupling_eV": 1.09, "r²SCAN_gap_with_the_coupling_eV": 0.95, "valence_top_at": "near k = (0, 0, 0.01)", "conduction_bottom_at": "near k = (1, 0, −0.51)", "valence_spin_splitting_meV": 10, "valence_spin_splitting_coefficient_α_eV_Å": 0.42, "conduction_spin_splitting_meV": 7, "conduction_spin_splitting_coefficient_α_eV_Å": 0.29}, "ground_state": {"method": "r²SCAN+rVV10", "program": "dft", "energy_above_hull_meV_per_atom": 43, "magnetic_order": "none"}, "notes_on_the_results": {"notes": ["Without the coupling, the valence edge at Γ has three levels within 476 meV. With it, the second pair of levels there lies 276 meV lower than the first, and the third 848 meV lower. The closest fit to one threefold level has a split-off energy of 617 meV. That doesn't count as a value, since levels so far apart may be unrelated, and fit by chance.", "Without the coupling, the conduction edge isn't a threefold level that lies clear of the other bands, so it gets no split-off energy.", "Spins at the valence edge: the band's two branches lie 10 meV apart. The edge lies 0.013 Å⁻¹ from Γ, where time reversal makes them meet, and 2.5 meV higher than the band there. Near Γ they part by 2αk, with a linear coefficient α of 0.42 eV Å roughly along [1 0 3], 0.14 along [3 0 1], and next to nothing at right angles to both. The spins mix Rashba's pattern with a radial one. Their component along any one axis makes up at most 89% of their squared length, with each direction of k weighted by its splitting squared. Rashba's pattern makes up 68% of the spins' squared length, with the same weights.", "Spins at the conduction edge: the band's two branches lie 7.4 meV apart. The edge lies 0.013 Å⁻¹ from the zone-boundary point k = (1, 0, −0.5), where time reversal makes them meet, and 1.1 meV lower than the band there. Near that point they part by 2αk, with a linear coefficient α of 0.29 eV Å roughly along [1 0 2], 0.09 roughly along [1 0 0], and next to nothing at right angles to both. The spins keep mostly to one axis, roughly along [1 0 0]. Their component along it makes up 90% of their squared length, with each direction of k weighted by its splitting squared. Rashba's pattern makes up 75% of the spins' squared length, with the same weights."]}, "run_times": {"this_property": ["r²SCAN single point, 2 runs (7 atoms): 15 s (48 k-points) and 34 s (200 k-points) on 4 vCPUs (Intel Xeon).", "r²SCAN single point with band energies, 2 runs (7 atoms, 48 k-points): 16 s (bands at 10 k-points) and 40 s (bands at 109 k-points) on 4 vCPUs (Intel Xeon).", "r²SCAN+SOC single point with band energies (7 atoms, 48 k-points, with a search for the band edges over many further k-points): 42 s on 16 vCPUs (Intel Xeon).", "Together these used 18 vCPU-minutes."]}}